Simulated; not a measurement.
{"formula": "GeSe", "space_group": "Pnma", "property": "the electronic and static permittivities, Born charges and optical vibrations at Γ", "method": {"name": "the dielectric response, starting from the crystal as relaxed in PBE", "program": "our DFT code", "run_in": "PBE", "as_run": ["Our DFT code calculated the response to a field and the vibrations at Γ by perturbation theory in PBE, for the relaxed crystal. The k-mesh may be coarse for the vibrations. It wasn't refined further, since a small error in their forces would change the static permittivity by under 4%."], "by_quantity": ["birefringence: PBE, of the electrons alone, at long wavelengths; in size", "refractive index: PBE, of the electrons alone, at long wavelengths"], "in_general": "Perturbation theory gives the electronic permittivity and, except in most magnets, the Born charges. Where it can't take the ground state's functional, another stands in. Harmonic vibrations give the ions' part. Against measurements, r²SCAN's electronic permittivity was typically 5% off (HSE06's 2%), at worst 31% high or 66% low, and the top frequency 3%. Across 120 crystals, r²SCAN's static permittivity was typically 4% off below 20, and 21% above. Our DFT code gives the electrons' response and force constants. A repeat uses VASP. Our own scripts take slopes where runs give only forces or Berry phases, impose symmetry and sum rules, find the modes, and apply Gonze and Lee's formulas.", "caveats": ["In our tests r²SCAN's ε∞ was 7% above measurement in GaAs, but 29% in Cu₂O, whose band edge has d states."]}, "notes": ["Our DFT code calculated the response to a field and the vibrations at Γ by perturbation theory in PBE, for the relaxed crystal. The k-mesh may be coarse for the vibrations. It wasn't refined further, since a small error in their forces would change the static permittivity by under 4%."], "caution": "Some of these results are doubtful; see the notes after them.", "values": {"electronic_permittivity": 14.34, "static_permittivity": 22.1, "refractive_index": 3.786, "birefringence": 0.306, "lowest_optical_vibration_at_Γ_in_cm⁻¹": 25, "highest_vibration_at_Γ_without_the_longitudinal_shift_in_cm⁻¹": 219, "highest_vibration_at_Γ_with_the_longitudinal_shift_in_cm⁻¹": 219}, "structure": {"cell": {"a": 11.178, "b": 3.876, "c": 4.544}, "sites": [["Ge", "4c", 0.1263, 0.25, 0.1214], ["Se", "4c", 0.3524, 0.25, 1.0004]], "relaxed_in": "PBE", "starting_structure": "a measured one from the Crystallography Open Database"}, "notes_on_the_results": {"notes": ["Electronic permittivity ε∞, with the ions held: 13.13 along a, 15.45 along b and 14.43 along c, with a mean of 14.34. Well below the gap and above the vibrations, the mean gives a refractive index of 3.786, and the birefringence is 0.306. Light that passes straight through the layers has indices of 3.799 and 3.930, which differ by 0.131. In PBE, whose gaps are usually too narrow, the least direct gap is only 0.98 eV, so the index and the figures that follow from it may be too large. In our tests r²SCAN's ε∞ was 7% above measurement in GaAs, but 29% in Cu₂O, whose band edge has d states.", "Born charges in e, as means over directions: Ge +2.63 (principal values +1.92, +2.86 and +3.10), Se −2.63 (principal values −3.12, −3.10 and −1.66).", "Static permittivity, with the ions free and the cell held: 18.3 along a, 27.1 along b and 20.9 along c, with a mean of 22.1. For a field straight across the layers it is 18.3. Of the 7.79 that the ions add to the mean, 3.90 comes from the vibration at 147 cm⁻¹ (kinetic energy 52% Ge and 48% Se), 1.25 from that at 184 cm⁻¹ (56% Ge and 44% Se) and 0.98 from that at 179 cm⁻¹ (52% Se and 48% Ge). The lowest vibration that adds 0.1 or more is at 72 cm⁻¹ (53% Se and 47% Ge), and adds 0.44. The polar vibrations' mean frequency, weighted by what each adds and taken over inverse squares, is 138 cm⁻¹.", "Optical vibrations at Γ, without the longitudinal shift, run from 25 to 219 cm⁻¹, and number 21. The lowest one's kinetic energy is 50% Ge and 50% Se, and the highest one's 50% Se and 50% Ge. With the field that a long polar wave brings, the polar vibrations reach 216 cm⁻¹ at most, so the highest frequency is still the 219 of one that isn't polar."], "on_the_method": {"caveats": ["In PBE, whose gaps are usually too narrow, the least direct gap is only 0.98 eV, so the index and the figures that follow from it may be too large."]}}, "run_times": {"this_calculation": ["Our DFT code, PBE DFPT Γ-point phonons, permittivity and Born charges with their ground state (8 atoms, 120 k-points, 1,440-point non-uniform k-mesh for the field's response in a reduced basis): 8.6 min on 16 vCPUs (AMD EPYC)."]}}